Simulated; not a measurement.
{"title": "The residual resistivity of Al (fcc) with In on sites of Al, 5.8 for each 100 of all its sites", "composition, at.%": {"Al": 94.2, "In": 5.8}, "the perfect crystal": "Al (fcc), Fm-3m (225)", "series": ["The residual resistivity of Al (fcc) with In on sites of Al", "The residual resistivity of Al (fcc) with defects, about 6 for each 100 of all the crystal's sites", "The residual resistivity of metals with In on sites of the host, about 6 for each 100 of all the crystal's sites"], "method": "The Kubo–Greenwood formula, summed by our own script on the levels and velocities of plane-wave PAW DFT in VASP 6.6.1, in r²SCAN, PBEsol and LDA, all on structures that PBEsol relaxed at 400 eV on 2×2×2 k-points. Each method has one self-consistent run on each cell, on 8 other inequivalent k-points, at 400 eV, with a Gaussian smearing of 0.1 eV and the PBE PAW datasets Al and In. The runs have no spin, and no moments were tried. A periodic cell conducts perfectly by itself, so each one's conductivity, as a mean over directions, was summed with an added scattering rate η of 0.1 to 0.5 eV (a Lorentzian's half width), and fitted to 1/(ρ + aη) + cη. The result is the cells' mean ρ, and the extrapolation is our own. The atoms are at rest, so it leaves out phonons, as well as grain boundaries, surfaces, spin–orbit coupling and localisation beyond the cell.", "structures found by": "Three supercells of different shapes each had 208 Al sites. In each, 12 random Al atoms were replaced by In. Each cell was shaken and relaxed on the learned potential PET-MAD, and PBEsol then relaxed its atoms and its cell. The disorder is frozen in, and wasn't annealed. We didn't calculate whether the crystal would hold so much, or would hold it in this form, so a real film may instead have other defects, clusters or a second phase.", "our tests": "We compared about 680 of our results with about 3 defects for each 100 sites, in PBEsol, with the dilute limit by another method and program, which they needn't match exactly. In hosts with ample carriers, about 530 defects with no spin gave a median of 0.99 times that limit, with four fifths between 0.78 and 1.22 times, and all between 0.3 and 2.5. Another 70 weak scatterers, whose limit is under 5 µΩ·cm, gave 0.8 to 2.3 times, and 34 that were run with spin 0.2 to 1.9. In semimetals and other hosts with few carriers, 46 gave 0.1 to 3.3 times. That leaves out the cases that we call unresolved and ten whose guests lay in another place, and no larger amount was compared. The functionals share these errors, so their spread is no bound on them.", "lab check": "This method narrowly passed its lab check on crystals. r²SCAN (or PBEsol, for three with moments) was off by a factor of 1.32 on average, where our limit for passing is 1.35, against the measured residual resistivities of 21 crystals with 2 to 26% of vacancies or solutes. It gave 0.6 to 1.3 times the measured value, but 3.5 times for one nitride whose perfect crystal is unstable. It put in the right order all ten pairs that differ only in amount, and whose measured values differ by over 20%. None had interstitials or exchanged atoms, and none was of NiAl, TiN, Ru, Mo, Rh or Ir.", "results": {"r²SCAN": {"the residual resistivity, in µΩ·cm": 1.5, "the same from each cell alone, µΩ·cm": [1.7, 1.5, 1.4], "the same from η of 0.2 to 0.6 eV, µΩ·cm": 1.8, "the same for the perfect crystal, which should give zero, µΩ·cm": 0.0, "states at the Fermi level, per eV and atom": 0.39, "the perfect crystal's states there": 0.41}, "PBEsol": {"the residual resistivity, in µΩ·cm": 1.4, "the same from each cell alone, µΩ·cm": [1.5, 1.4, 1.4], "the same from η of 0.2 to 0.6 eV, µΩ·cm": 1.7, "the same for the perfect crystal, which should give zero, µΩ·cm": 0.1, "states at the Fermi level, per eV and atom": 0.42, "the perfect crystal's states there": 0.43}, "LDA": {"the residual resistivity, in µΩ·cm": 1.4, "the same from each cell alone, µΩ·cm": [1.5, 1.4, 1.4], "the same from η of 0.2 to 0.6 eV, µΩ·cm": 1.6, "the same for the perfect crystal, which should give zero, µΩ·cm": 0.1, "states at the Fermi level, per eV and atom": 0.42, "the perfect crystal's states there": 0.42}}, "the methods' range, as % of their mean": 7, "the resistivity over the number of defects for each 100 of all the sites, µΩ·cm": {"r²SCAN": 0.26, "PBEsol": 0.24, "LDA": 0.24}, "each element's rough share of the states at the Fermi level within the atoms' spheres, in r²SCAN, %": {"Al": 83, "In": 17}, "the relaxed cells, in PBEsol": {"density, g/cm³": 3.16, "the perfect crystal's density, g/cm³": 2.76, "swelling over the perfect crystal with as many sites, % by volume (unsure by 0.5 points or more)": 3.8, "the largest principal strain of any cell against the perfect crystal, at equal volumes, % (unsure by up to 2 points)": 0.3, "rms move of the atoms from their sites, Å": 0.08, "shortest and typical distance from an atom of the first element to the nearest of the second, Å": {"In–In": [2.97, 3.63], "In–Al": [2.86, 2.9], "Al–Al": [2.74, 2.8]}}, "the first cell": {"vectors, Å": [[4.064, -10.183, 10.15], [4.071, -8.153, -12.19], [14.223, 6.107, -0.003]], "atoms, Å": [["Al", 18.29, -4.09, -10.15], ["Al", 18.29, -6.12, -8.15], ["Al", 18.3, -8.14, -6.14], ["Al", 16.31, -12.24, -4.09], ["Al", 18.32, -10.13, -4.14], ["Al", 20.34, -8.14, -4.11], ["Al", 16.27, -14.35, -2.08], ["Al", 20.38, -10.14, -2.06], ["Al", 12.25, -6.14, -10.17], ["Al", 14.24, -4.15, -10.12], ["Al", 16.32, -2.06, -10.08], ["Al", 10.1, -10.17, -8.23], ["Al", 12.26, -8.18, -8.2], ["Al", 14.26, -6.15, -8.12], ["Al", 16.25, -4.12, -8.14], ["Al", 10.14, -12.24, -6.05], ["Al", 12.18, -10.15, -6.03], ["Al", 14.23, -8.17, -6.1], ["Al", 16.26, -6.14, -6.11], ["Al", 18.24, -4.11, -6.16], ["Al", 10.14, -14.31, -4.07], ["Al", 12.13, -12.24, -4.0], ["Al", 14.22, -10.13, -4.03], ["Al", 16.25, -8.14, -4.07], ["Al", 18.25, -6.18, -4.09], ["Al", 10.12, -16.34, -2.06], ["Al", 12.17, -14.35, -2.1], ["Al", 14.3, -12.24, -2.13], ["Al", 16.24, -10.17, -2.11], ["Al", 18.36, -8.17, -2.09], ["Al", 16.26, -12.2, -0.03], ["Al", 18.39, -10.18, 0.07], ["Al", 20.34, -8.15, 0.03], ["Al", 6.05, -8.16, -10.18], ["Al", 8.11, -6.16, -10.24], ["Al", 10.26, -4.16, -10.28], ["Al", 6.09, -10.19, -8.12], ["Al", 8.06, -8.11, -8.21], ["Al", 10.24, -6.1, -8.21], ["Al", 12.26, -4.14, -8.13], ["Al", 14.23, -2.06, -8.15], ["Al", 16.29, 0.0, -8.08], ["Al", 6.1, -12.3, -6.19], ["Al", 8.13, -10.25, -6.18], ["Al", 12.28, -6.09, -6.1], ["Al", 14.27, -4.1, -6.1], ["Al", 16.25, -2.09, -6.16], ["Al", 8.15, -12.31, -4.1], ["Al", 10.1, -10.22, -4.02], ["Al", 12.22, -8.09, -4.03], ["Al", 14.25, -6.1, -4.08], ["Al", 16.29, -4.08, -4.1], ["Al", 8.11, -14.28, -2.05], ["Al", 10.06, -12.25, -2.09], ["Al", 12.16, -10.1, -2.12], ["Al", 14.19, -8.1, -2.08], ["Al", 16.26, -6.05, -2.09], ["Al", 18.27, -4.1, -1.99], ["Al", 8.09, -16.32, -0.01], ["Al", 10.05, -14.34, -0.08], ["Al", 14.22, -10.13, -0.08], ["Al", 18.36, -6.06, 0.02], ["Al", 16.34, -10.16, 2.08], ["Al", 18.38, -8.11, 2.1], ["Al", 4.06, -8.18, -8.12], ["Al", 6.0, -6.17, -8.16], ["Al", 6.1, -8.14, -6.14], ["Al", 8.03, -6.14, -6.02], ["Al", 10.23, -4.18, -6.0], ["Al", 12.3, -2.07, -6.04], ["Al", 14.22, 0.0, -6.13], ["Al", 8.12, -8.09, -3.96], ["Al", 10.17, -6.08, -3.97], ["Al", 12.22, -4.11, -4.04], ["Al", 14.2, -2.12, -4.04], ["Al", 6.12, -12.29, -1.98], ["Al", 8.16, -10.19, -1.97], ["Al", 10.16, -8.13, -2.03], ["Al", 12.2, -6.11, -2.01], ["Al", 14.21, -4.11, -2.03], ["Al", 16.25, -2.19, -2.02], ["Al", 8.15, -12.23, 0.01], ["Al", 10.11, -10.11, 0.01], ["Al", 12.2, -8.15, -0.01], ["Al", 14.18, -6.07, 0.01], ["Al", 16.26, -4.11, 0.03], ["Al", 8.14, -14.25, 2.03], ["Al", 10.07, -12.15, 2.1], ["Al", 12.13, -10.11, 2.09], ["Al", 14.19, -8.16, 2.07], ["Al", 16.27, -6.05, 2.1], ["Al", 18.31, -4.08, 2.05], ["Al", 14.25, -10.12, 4.12], ["Al", 16.28, -8.12, 4.04], ["Al", 18.3, -6.08, 4.06], ["Al", 4.1, -6.12, -6.12], ["Al", 6.0, -4.06, -6.03], ["Al", 8.06, -1.97, -5.97], ["Al", 4.06, -8.17, -4.07], ["Al", 6.06, -6.12, -4.05], ["Al", 8.11, -4.12, -4.11], ["Al", 10.23, -2.05, -4.14], ["Al", 12.23, 0.0, -4.09], ["Al", 14.17, 2.11, -4.08], ["Al", 6.1, -8.11, -1.96], ["Al", 8.11, -6.06, -2.0], ["Al", 10.21, -4.11, -2.01], ["Al", 12.17, -2.06, -2.04], ["Al", 14.09, -0.02, -2.03], ["Al", 6.13, -10.19, -0.01], ["Al", 8.12, -8.13, -0.01], ["Al", 10.17, -6.13, 0.0], ["Al", 12.19, -4.09, 0.0], ["Al", 14.17, -2.11, -0.01], ["Al", 6.13, -12.19, 2.03], ["Al", 8.11, -10.14, 2.03], ["Al", 10.15, -8.15, 2.02], ["Al", 12.2, -6.13, 2.02], ["Al", 14.22, -4.08, 2.04], ["Al", 16.25, -2.11, 2.07], ["Al", 8.1, -12.18, 4.07], ["Al", 10.12, -10.12, 4.08], ["Al", 12.2, -8.13, 4.06], ["Al", 14.23, -6.11, 4.06], ["Al", 16.25, -4.07, 4.09], ["Al", 14.27, -8.14, 6.08], ["Al", 16.25, -6.09, 6.07], ["Al", 18.29, -4.08, 6.07], ["Al", 6.13, -14.19, 4.04], ["Al", 4.09, -4.01, -4.03], ["Al", 6.02, -1.99, -4.08], ["Al", 8.13, 0.09, -4.09], ["Al", 4.15, -6.12, -2.01], ["Al", 6.06, -4.09, -2.02], ["Al", 10.24, 0.06, -2.05], ["Al", 12.22, 2.06, -2.05], ["Al", 14.21, 4.1, -2.05], ["Al", 4.11, -8.22, 0.02], ["Al", 6.07, -6.11, 0.03], ["Al", 8.13, -4.12, 0.08], ["Al", 10.24, -2.02, 0.04], ["Al", 12.21, 0.01, 0.01], ["Al", 14.19, 2.07, 0.0], ["Al", 6.09, -8.16, 2.03], ["Al", 8.12, -6.19, 1.98], ["Al", 10.23, -4.08, 1.99], ["Al", 12.23, -2.04, 2.03], ["Al", 14.19, -0.01, 2.07], ["Al", 6.09, -10.17, 4.06], ["Al", 8.11, -8.13, 4.06], ["Al", 10.2, -6.2, 4.0], ["Al", 12.24, -4.08, 4.01], ["Al", 14.23, -2.05, 4.06], ["Al", 16.26, -0.03, 4.01], ["Al", 6.09, -12.2, 6.08], ["Al", 8.1, -10.16, 6.09], ["Al", 10.15, -8.13, 6.09], ["Al", 12.25, -6.19, 6.09], ["Al", 14.22, -4.07, 6.08], ["Al", 16.26, -2.02, 6.06], ["Al", 12.21, -8.18, 8.11], ["Al", 14.25, -6.17, 8.06], ["Al", 16.31, -4.06, 8.04], ["Al", 2.01, -3.93, -2.02], ["Al", 4.07, -2.0, -2.03], ["Al", 6.04, 0.06, -2.04], ["Al", 4.08, -4.01, -0.02], ["Al", 6.05, -2.0, 0.04], ["Al", 8.16, 0.07, 0.02], ["Al", 10.2, 2.05, -0.02], ["Al", 12.25, 4.03, 0.0], ["Al", 4.09, -6.14, 2.06], ["Al", 6.02, -4.07, 1.96], ["Al", 8.14, -1.98, 1.93], ["Al", 10.21, 0.03, 2.0], ["Al", 12.21, 2.03, 2.03], ["Al", 4.05, -8.17, 4.05], ["Al", 6.04, -6.18, 4.07], ["Al", 10.23, -1.96, 3.99], ["Al", 12.21, 0.01, 4.06], ["Al", 6.06, -8.18, 6.09], ["Al", 8.06, -6.21, 6.15], ["Al", 12.24, -1.98, 6.08], ["Al", 6.07, -10.2, 8.12], ["Al", 8.09, -8.19, 8.13], ["Al", 10.16, -6.21, 8.17], ["Al", 2.0, -2.03, 0.01], ["Al", 4.03, -0.02, 0.0], ["Al", 6.09, 1.98, -0.01], ["Al", 2.03, -4.03, 2.08], ["Al", 4.02, -2.02, 2.02], ["Al", 6.09, 0.01, 2.02], ["Al", 4.08, -4.1, 4.04], ["Al", 4.06, -6.13, 6.06], ["Al", 4.06, -8.15, 8.1], ["Al", 18.25, -4.08, 10.14], ["In", 18.35, -12.23, -2.03], ["In", 10.14, -8.12, -6.11], ["In", 12.15, -12.2, -0.1], ["In", 16.3, -8.1, 0.0], ["In", 14.27, -12.2, 2.1], ["In", 8.07, -4.14, -8.09], ["In", 6.1, -10.23, -4.07], ["In", 16.24, 0.01, -4.02], ["In", 16.25, -0.02, -0.03], ["In", 8.15, -2.03, -2.03], ["In", 8.09, -4.07, 4.0], ["In", 10.18, -4.1, 6.12]]}, "run_times": ["relaxations with the learned potential PET-MAD, and not DFT, 4 runs (208 atoms): 28 to 49 s each on 4 vCPUs (AMD EPYC, Intel Xeon).", "PBEsol relaxation, in VASP, 4 runs (208 atoms): 243 to 603 s each on 32 vCPUs (AMD EPYC).", "r²SCAN single point with optical matrix elements, in VASP, 6 runs (208 atoms): 614 to 2,782 s each on 32 vCPUs (AMD EPYC).", "PBEsol single point with optical matrix elements, in VASP, 6 runs (208 atoms): 307 to 727 s each on 32 vCPUs (AMD EPYC, Intel Xeon).", "LDA single point with optical matrix elements, in VASP, 6 runs (208 atoms): 200 to 1,778 s each on 32 vCPUs (AMD EPYC, Intel Xeon)."]}